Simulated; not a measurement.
{"material": "amorphous SiO₂/largely crystalline HfO₂ with an oxide layer of 75% Sc and 25% Ta", "family": "dipole layers between amorphous silica and largely crystalline hafnia", "design": {"dopant": "Ta", "codopant": "Sc", "share": 75}, "added_cations_1e14_per_cm2": {"Sc": 5.44, "Ta": 1.81}, "method": "Learned potentials made this structure. NEP89 quenched the two films, and PET-MAD relaxed them, and then, with every mass set to 25 u, melted the middle of the stack at 5000 K, held it at 3200 K for 4.5 ps, cooled it to 1400 K in 9 ps and then to 100 K, and relaxed it. r²SCAN at 500 eV (PAW, Γ point, dipole correction) then relaxed it for up to 12 steps, towards 0.12 eV/Å. Atoms tagged 0 stayed where the potentials put them, and those tagged 2 moved as one body. The undoped stacks' and crystalline oxides' values were calculated beforehand in the DFT code, with the same PAW files. A threshold shift is the vacuum step of a blank, which is the same stack with a layer of HfO₂, less this stack's.", "check_against_measurements": "This method missed its check: for six elements, differences between mean shifts were 0.32 V off, where 0.25 was allowed and predicting no change gives 0.44. That supports a large change's direction, and not its size. The other quantities are unchecked. Measured with Sc alone, in other stacks: −0.05 V for a whole film of its oxide, with fixed charge taken out (Adachi et al., ECS Transactions 11(4), 157, 2007).", "limits": "There is no silicon channel, gate metal or fixed charge, and the layer was put at the interface by hand. The potentials have no explicit long-range electrostatics. PET-MAD's energies favour large dipoles more than r²SCAN's do, so it probably exaggerates differences between layers. The slab's free faces can set its gap. The melt's height is fixed by an assumed volume for each oxide, which the added thickness mostly repeats.", "note": "This is one small glass. Its step scatters from glass to glass by 0.6 to 1.2 V, depending on the layer, so only the mean of many is a prediction. A state's shares are as the DFT code divides it among the atoms, and another division would give other shares.", "zero_of_the_shifts": "The blank only adds HfO₂ to HfO₂, which should shift nothing, yet its vacuum step lies 0.26 ± 0.05 V from that of the stack with no layer, for an unknown cause. So the zero of these shifts is unsure by about that much, and those from the blank were mostly more negative than the measured ones. This layer's mean shift is negative from the blank and positive from the stack with no layer, so the calculation doesn't show which way it moves a threshold.", "threshold_shift_of_all_cells_V": {"mean": -0.131, "standard_error": 0.081, "cells": 126, "mean_from_the_stack_with_no_layer": 0.129}, "r2SCAN": {"vacuum_step_hafnia_less_silica_eV": -0.983, "slab_gap_eV": 3.911, "highest_filled_state_shares": {"Si": 0.01, "O": 0.95, "Hf": 0.0, "Sc": 0.01, "Ta": 0.02}, "lowest_empty_state_shares": {"Si": 0.0, "O": 0.38, "Hf": 0.61, "Sc": 0.0, "Ta": 0.0}, "threshold_shift_V": -0.49, "largest_force_left_eV_per_angstrom": 0.104, "dopants": {"Sc": {"effective_coordination_number": 4.82, "oxygen_bond_angstrom": 2.065, "share_of_its_oxygens_on_Si": 0.43, "share_of_its_oxygens_on_Hf": 0.57}, "Ta": {"effective_coordination_number": 4.49, "oxygen_bond_angstrom": 1.912, "share_of_its_oxygens_on_Si": 0.22, "share_of_its_oxygens_on_Hf": 0.44}}, "Si_O_Si_bridges": 40, "oxygens_on_one_Si": 15, "O_O_bonds": 0}, "structure_from_the_learned_potentials": {"cell_angstrom": [10.5, 10.5, 29.0], "elements": "Si Si O O O O O Si O O Si O O O Si O O O Si O O Si Si O O O O Si O O O O Si O Si O Si O Si O O O O O Si O Si Si Si O O Si Si O O O O O O Si O O O O O Si O Si Si O Si O O O O Hf O Hf Hf Hf O O O O O O Hf Hf Hf O O O Hf Hf Hf O O O O O Hf O O O O Hf Hf O O Hf O Hf O O O Hf Hf O O O Hf Hf O O Hf O Hf Hf O Hf O Hf O O O O O O O O O O O O O O O O Sc Ta O Sc O O Sc O O O Sc O Sc O O Sc Ta O", "tags": "0001110101000000110010010001101100011110110111111000000001011011000101102221221221121121121221121121222211112222121212121211112221221111111122221111111111111111111111", "positions_angstrom": [[7.484, 8.54, 6.198], [7.099, 0.85, 6.187], [1.597, 6.34, 5.856], [5.732, 0.523, 12.34], [4.806, 5.075, 11.914], [10.328, 1.118, 13.683], [4.735, 9.194, 8.865], [2.434, 10.247, 11.121], [6.748, 2.186, 5.321], [3.81, 4.48, 9.562], [2.865, 2.581, 6.324], [6.34, 3.605, 7.431], [8.898, 7.745, 6.245], [1.711, 3.65, 5.887], [1.023, 4.974, 6.498], [5.766, 0.5, 7.087], [10.099, 5.274, 14.687], [6.057, 4.549, 14.217], [5.43, 6.338, 5.962], [4.28, 2.982, 5.683], [5.334, 2.653, 10.777], [6.027, 9.98, 8.337], [9.657, 0.68, 8.017], [9.999, 2.716, 11.496], [5.428, 6.012, 7.577], [2.886, 7.628, 7.813], [1.308, 4.886, 8.1], [0.267, 6.68, 15.186], [1.335, 6.241, 10.507], [9.919, 5.189, 6.306], [6.271, 0.402, 9.69], [7.332, 9.009, 15.721], [6.574, 5.019, 8.214], [10.076, 2.051, 8.812], [5.82, 3.424, 5.89], [9.01, 0.337, 11.596], [5.292, 1.029, 10.871], [1.118, 7.523, 14.096], [0.41, 0.988, 15.197], [6.456, 7.503, 5.532], [1.565, 3.178, 10.052], [9.889, 4.595, 9.661], [7.07, 8.876, 7.747], [10.456, 8.553, 11.287], [5.091, 4.236, 10.598], [6.378, 4.832, 9.785], [9.34, 1.632, 12.519], [5.045, 0.784, 13.82], [10.093, 9.988, 10.718], [3.097, 2.569, 7.923], [2.08, 8.963, 5.727], [1.762, 10.338, 6.557], [2.645, 7.499, 6.208], [8.332, 1.097, 7.207], [2.472, 10.2, 8.001], [7.482, 9.965, 5.387], [10.321, 6.966, 8.257], [2.576, 8.813, 10.231], [4.007, 6.961, 5.519], [0.386, 5.844, 9.338], [2.334, 9.586, 12.565], [2.395, 1.121, 5.803], [9.525, 10.037, 9.158], [3.7, 0.647, 10.675], [0.201, 0.15, 6.887], [9.241, 6.435, 7.135], [7.943, 5.784, 7.827], [10.43, 3.074, 10.021], [3.154, 8.936, 8.735], [1.012, 0.388, 10.681], [2.568, 3.715, 8.961], [5.884, 4.93, 5.234], [5.593, 4.142, 21.749], [5.595, 7.643, 21.743], [8.121, 0.649, 21.943], [0.015, 7.899, 19.608], [8.118, 7.647, 21.94], [4.337, 0.642, 23.326], [5.718, 0.464, 19.457], [9.586, 4.145, 23.338], [2.867, 7.64, 21.933], [9.564, 7.673, 15.749], [3.62, 4.528, 18.761], [0.346, 0.656, 21.745], [1.99, 0.633, 18.246], [1.127, 5.872, 19.897], [4.338, 4.141, 23.332], [7.202, 3.095, 14.731], [2.963, 9.247, 18.347], [5.626, 2.395, 23.706], [1.234, 3.961, 17.971], [0.342, 4.143, 21.755], [9.587, 7.646, 23.327], [7.537, 5.867, 18.125], [0.141, 3.957, 19.654], [3.187, 2.388, 23.761], [9.72, 9.697, 18.946], [7.808, 5.619, 16.164], [0.378, 9.397, 23.689], [4.648, 9.851, 14.533], [1.755, 9.393, 22.222], [0.344, 7.642, 21.745], [2.871, 0.646, 21.936], [3.188, 9.391, 23.747], [9.138, 4.441, 18.413], [0.494, 0.622, 19.612], [7.956, 2.561, 18.248], [3.694, 7.253, 18.868], [8.437, 5.901, 23.76], [9.59, 0.647, 23.33], [5.597, 0.653, 21.747], [1.751, 2.393, 22.235], [6.278, 7.518, 17.794], [5.626, 9.394, 23.694], [4.409, 2.063, 19.396], [7.003, 5.895, 22.232], [2.886, 2.595, 18.244], [8.118, 4.146, 21.952], [3.672, 2.589, 16.524], [3.188, 5.896, 23.758], [5.479, 7.801, 19.661], [7.005, 9.397, 22.23], [1.549, 2.468, 20.122], [8.941, 7.034, 18.918], [5.325, 8.81, 16.173], [6.855, 2.334, 20.076], [4.335, 7.64, 23.322], [1.75, 5.89, 22.234], [8.439, 9.396, 23.758], [2.258, 5.986, 18.149], [0.377, 5.898, 23.706], [7.002, 2.397, 22.237], [4.241, 9.506, 19.944], [8.517, 2.95, 16.285], [6.808, 9.332, 20.116], [1.521, 9.406, 20.166], [6.444, 5.916, 20.007], [1.703, 0.051, 15.215], [7.316, 0.669, 17.995], [9.624, 2.139, 19.37], [8.439, 2.395, 23.766], [5.626, 5.894, 23.698], [0.378, 2.392, 23.709], [2.867, 4.142, 21.949], [3.29, 4.808, 14.478], [3.504, 7.252, 13.145], [1.329, 7.886, 18.153], [8.124, 2.451, 13.158], [10.259, 4.141, 16.272], [4.608, 5.809, 13.701], [1.151, 5.984, 16.425], [8.638, 9.769, 17.122], [5.639, 7.086, 14.958], [8.01, 6.924, 13.314], [2.647, 8.985, 14.5], [3.752, 1.709, 13.589], [6.544, 4.017, 18.072], [6.086, 1.506, 14.837], [2.852, 2.883, 14.84], [0.876, 2.562, 15.537], [1.569, 7.611, 12.013], [4.86, 10.087, 17.685], [9.811, 0.472, 16.267], [5.356, 3.926, 19.67], [7.736, 7.157, 15.007], [3.336, 8.39, 16.409]]}, "structure_after_r2SCAN": {"cell_angstrom": [10.5, 10.5, 29.0], "elements": "Si Si O O O O O Si O O Si O O O Si O O O Si O O Si Si O O O O Si O O O O Si O Si O Si O Si O O O O O Si O Si Si Si O O Si Si O O O O O O Si O O O O O Si O Si Si O Si O O O O Hf O Hf Hf Hf O O O O O O Hf Hf Hf O O O Hf Hf Hf O O O O O Hf O O O O Hf Hf O O Hf O Hf O O O Hf Hf O O O Hf Hf O O Hf O Hf Hf O Hf O Hf O O O O O O O O O O O O O O O O Sc Ta O Sc O O Sc O O O Sc O Sc O O Sc Ta O", "tags": "0001110101000000110010010001101100011110110111111000000001011011000101102221221221121121121221121121222211112222121212121211112221221111111122221111111111111111111111", "positions_angstrom": [[7.484, 8.54, 6.198], [7.099, 0.85, 6.187], [1.597, 6.34, 5.856], [5.627, 0.514, 12.292], [4.685, 5.131, 11.809], [10.126, 1.034, 13.628], [4.735, 9.194, 8.865], [2.368, 10.269, 11.067], [6.748, 2.186, 5.321], [3.798, 4.513, 9.476], [2.865, 2.581, 6.324], [6.34, 3.605, 7.431], [8.898, 7.745, 6.245], [1.711, 3.65, 5.887], [1.023, 4.974, 6.498], [5.766, 0.5, 7.087], [9.937, 5.275, 14.499], [5.939, 4.578, 14.061], [5.43, 6.338, 5.962], [4.28, 2.982, 5.683], [5.257, 2.676, 10.754], [6.027, 9.98, 8.337], [9.657, 0.68, 8.017], [9.982, 2.692, 11.493], [5.428, 6.012, 7.577], [2.886, 7.628, 7.813], [1.308, 4.886, 8.1], [0.114, 6.661, 15.031], [1.335, 6.219, 10.483], [9.919, 5.189, 6.306], [6.233, 0.438, 9.67], [7.174, 9.0, 15.58], [6.574, 5.019, 8.214], [10.076, 2.051, 8.812], [5.82, 3.424, 5.89], [8.917, 0.325, 11.483], [5.218, 1.05, 10.824], [1.002, 7.524, 13.993], [0.241, 0.98, 15.131], [6.456, 7.503, 5.532], [1.56, 3.189, 10.055], [9.875, 4.583, 9.652], [7.07, 8.876, 7.747], [10.393, 8.532, 11.217], [5.045, 4.258, 10.538], [6.375, 4.827, 9.782], [9.214, 1.6, 12.434], [4.883, 0.809, 13.736], [10.031, 9.967, 10.657], [3.097, 2.569, 7.923], [2.08, 8.963, 5.727], [1.762, 10.338, 6.557], [2.645, 7.499, 6.208], [8.332, 1.097, 7.207], [2.472, 10.2, 8.001], [7.482, 9.965, 5.387], [10.321, 6.966, 8.257], [2.545, 8.815, 10.216], [4.007, 6.961, 5.519], [0.369, 5.833, 9.33], [2.237, 9.632, 12.513], [2.395, 1.121, 5.803], [9.478, 10.001, 9.1], [3.632, 0.662, 10.601], [0.201, 0.15, 6.887], [9.241, 6.435, 7.135], [7.943, 5.784, 7.827], [10.425, 3.067, 10.024], [3.154, 8.936, 8.735], [0.94, 0.377, 10.609], [2.547, 3.718, 8.945], [5.884, 4.93, 5.234], [5.343, 4.056, 21.576], [5.345, 7.557, 21.57], [7.87, 0.563, 21.77], [-0.188, 7.816, 19.431], [7.868, 7.561, 21.767], [4.086, 0.556, 23.154], [5.511, 0.407, 19.292], [9.336, 4.059, 23.166], [2.616, 7.553, 21.761], [9.421, 7.663, 15.594], [3.4, 4.447, 18.591], [0.096, 0.569, 21.572], [1.778, 0.564, 18.084], [0.915, 5.794, 19.732], [4.088, 4.054, 23.159], [7.066, 3.114, 14.57], [2.751, 9.186, 18.193], [5.376, 2.308, 23.533], [1.007, 3.894, 17.796], [0.092, 4.057, 21.582], [9.336, 7.56, 23.154], [7.324, 5.805, 17.956], [-0.074, 3.879, 19.482], [2.937, 2.302, 23.588], [9.508, 9.613, 18.802], [7.664, 5.601, 16.0], [0.128, 9.311, 23.516], [4.491, 9.884, 14.458], [1.505, 9.307, 22.049], [0.094, 7.555, 21.572], [2.62, 0.56, 21.763], [2.938, 9.304, 23.574], [8.899, 4.382, 18.289], [0.278, 0.549, 19.437], [7.748, 2.498, 18.064], [3.483, 7.182, 18.714], [8.187, 5.815, 23.587], [9.34, 0.561, 23.157], [5.347, 0.567, 21.574], [1.501, 2.307, 22.062], [6.075, 7.476, 17.634], [5.376, 9.308, 23.521], [4.189, 1.993, 19.207], [6.752, 5.809, 22.059], [2.663, 2.52, 18.06], [7.868, 4.06, 21.779], [3.46, 2.534, 16.346], [2.938, 5.81, 23.585], [5.261, 7.729, 19.502], [6.755, 9.311, 22.058], [1.324, 2.389, 19.95], [8.743, 6.974, 18.708], [5.176, 8.79, 16.066], [6.636, 2.267, 19.897], [4.085, 7.554, 23.149], [1.5, 5.804, 22.061], [8.189, 9.31, 23.585], [2.066, 5.916, 17.996], [0.127, 5.811, 23.533], [6.752, 2.311, 22.064], [4.023, 9.432, 19.78], [8.354, 2.925, 16.119], [6.585, 9.259, 19.948], [1.303, 9.329, 19.993], [6.23, 5.84, 19.836], [1.542, 0.055, 15.163], [7.117, 0.604, 17.827], [9.414, 2.061, 19.173], [8.189, 2.309, 23.593], [5.376, 5.808, 23.526], [0.128, 2.306, 23.536], [2.617, 4.056, 21.776], [3.171, 4.83, 14.381], [3.391, 7.28, 13.029], [1.124, 7.818, 17.976], [7.961, 2.424, 12.998], [10.067, 4.138, 16.113], [4.484, 5.836, 13.601], [0.964, 5.927, 16.265], [8.46, 9.73, 17.003], [5.504, 7.087, 14.833], [7.834, 6.969, 13.147], [2.496, 9.01, 14.43], [3.588, 1.713, 13.442], [6.329, 3.951, 17.879], [5.908, 1.572, 14.74], [2.67, 2.902, 14.667], [0.699, 2.566, 15.382], [1.53, 7.614, 11.944], [4.655, 10.057, 17.546], [9.664, 0.489, 16.236], [5.14, 3.847, 19.487], [7.599, 7.164, 14.849], [3.193, 8.322, 16.273]]}, "run_times": ["melt and quench of 2 cells with the learned potential PET-MAD, 64 runs (166 atoms): 2,144 to 5,477 s each on 4 vCPUs (AMD EPYC, Intel Xeon).", "r²SCAN relaxation, 127 runs (166 atoms): 121 to 1,001 s each on 16 vCPUs (AMD EPYC, Intel Xeon).", "HSE06 single point, 4 runs (166 atoms): 422 to 528 s each on 16 vCPUs (AMD EPYC)."]}